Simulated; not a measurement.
{"formula": "RbAlSiO4", "space_group": "Pna2_1", "property": "electric field gradients and quadrupole couplings", "method": {"name": "r²SCAN", "program": "dft", "known_error": "In our tests on 74 crystals, 83 quadrupole couplings of various elements lay typically 10% from the measured ones, and within 25% four times in five, though small ones can be far off."}, "notes": ["The gradients are for atoms at rest. Vzz is the tensor's principal value of largest size. A coupling is the size of eQVzz/h, for the isotope's tabulated quadrupole moment Q (Stone, IAEA, INDC(NDS)-0833, 2021). A site's number counts its element's sites in the structure's order.", "The remaining notes are on the crystal's structure and ground state.", "The gap in r²SCAN is typically 20 to 30% too narrow, by our tests."], "caution": "Some of these results are doubtful; see the notes after them.", "values": {"sites": {"Rb": {"Vzz_1e21_V_per_m2": 4.03, "asymmetry": 0.27, "isotope": "87Rb", "quadrupole_coupling_size_MHz": 13.0, "highest_NQR_line_MHz": 6.58}, "Al": {"Vzz_1e21_V_per_m2": -0.26, "asymmetry": 0.97, "Vzz_axis": "at 84° to its shortest bond (to O)", "isotope": "27Al", "quadrupole_coupling_size_MHz": 0.933, "highest_NQR_line_MHz": 0.248}, "Si": {"Vzz_1e21_V_per_m2": -0.27, "asymmetry": 0.53}, "O1": {"Vzz_1e21_V_per_m2": 6.77, "asymmetry": 0.06, "isotope": "17O", "quadrupole_coupling_size_MHz": 4.19, "highest_NQR_line_MHz": 1.26}, "O2": {"Vzz_1e21_V_per_m2": 5.6, "asymmetry": 0.24, "isotope": "17O", "quadrupole_coupling_size_MHz": 3.47, "highest_NQR_line_MHz": 1.03}, "O3": {"Vzz_1e21_V_per_m2": 5.61, "asymmetry": 0.24, "isotope": "17O", "quadrupole_coupling_size_MHz": 3.47, "highest_NQR_line_MHz": 1.03}, "O4": {"Vzz_1e21_V_per_m2": 6.2, "asymmetry": 0.23, "isotope": "17O", "quadrupole_coupling_size_MHz": 3.84, "highest_NQR_line_MHz": 1.14}}}, "structure": {"cell": {"a": 8.756, "b": 9.209, "c": 5.324}, "sites": [["Rb", "4a", 0.0011, 0.2065, 0], ["Al", "4a", 0.1875, 0.5832, 0.0196], ["Si", "4a", 0.1934, 0.416, 0.52], ["O", "4a", 0.0097, 0.415, 0.5184], ["O", "4a", 0.2423, 0.9595, 0.743], ["O", "4a", 0.2429, 0.0337, 0.2237], ["O", "4a", 0.2476, 0.7564, 0.1024]], "relaxed_in": "r²SCAN", "starting_structure": "a calculated one from the Materials Project"}, "ground_state": {"method": "r²SCAN", "program": "dft", "energy_above_hull_meV_per_atom": 0, "magnetic_order": "none"}, "notes_on_the_results": {"notes": ["By Löwdin's projections, Al's p orbital along the axis of Vzz holds 0.41 electrons, and the two across it 0.41 each on average. These counts move charge from anions to cations, so they compare only between sites with like neighbours, and to about 0.03 electron. In our tests an imbalance of under 0.2 electron followed the gradient poorly.", "Where the asymmetry is near 1, Vzz's sign and axis say little."]}, "run_times": {"this_property": ["r²SCAN single point with electric field gradients (28 atoms, 90 k-points): 9 s on 16 vCPUs (AMD EPYC).", "r²SCAN single point (28 atoms, 90 k-points): 15 s on 16 vCPUs (AMD EPYC).", "Together these used 6.4 vCPU-minutes."]}}